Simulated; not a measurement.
{"formula": "ScInF6", "space_group": "R-3", "property": "refractive index and optical absorption", "method": {"name": "r²SCAN by independent particles, moved to HSE06's gap, without excitons, local fields, phonons or spin–orbit coupling", "program": "dft", "known_error": "In our tests on 54 crystals with direct gaps over 1.2 eV, it missed the refractive index measured below the gap by 3% on average, while Abbe numbers were about a quarter too high, and absorption near the edge was often only half the measured."}, "notes": ["The onsets rest on HSE06's gap, which is too narrow in such halides, and leave out excitons, which lower a real edge and so take back part of that error. In our tests on five, that gap lay from 1.5 eV under the measured edge of absorption to 0.3 above it.", "The remaining notes are on the crystal's structure and ground state.", "The gap of a halide in r²SCAN is typically 25 to 35% too narrow, by our tests."], "structure": {"cell": {"a": 5.452, "c": 14.249}, "sites": [["Sc", "3a", 0, 0, 0], ["In", "3b", 0, 0, 0.5], ["F", "18f", 0.0052, 0.4027, 0.7487]], "relaxed_in": "r²SCAN", "starting_structure": "a calculated one, made by putting other elements into a structure from the Materials Project or the Crystallography Open Database and relaxing it with the learned potential PET-OMat"}, "values": {"refractive_index_at_long_wavelengths": 1.45, "electronic_permittivity": 2.09, "refractive_index_at_589_nm": 1.46, "refractive_index_at_589_nm_by_polarisation": {"across c": 1.45, "along c": 1.46}, "birefringence_at_long_wavelengths": 0.003, "birefringence_at_589_nm": 0.003, "abbe_number": 77, "onset_of_direct_absorption_at_1_per_μm_eV": 8.7, "onset_above_band_gap_eV": 0.33, "onset_of_direct_absorption_at_10_per_μm_eV": 8.94, "direct_absorption_at_589_nm_per_μm": 0, "efficiency_of_an_ideal_solar_cell_0.5_μm_thick_by_direct_absorption_percent": 0.0}, "ground_state": {"method": "r²SCAN", "program": "dft", "energy_above_hull_meV_per_atom": 1, "magnetic_order": "none"}, "notes_on_the_results": {"notes": ["Every transition is moved up by 1.46 eV, which makes the least direct gap 8.37 eV, as in HSE06. That is also its band gap.", "The transition across r²SCAN's least direct gap, at Γ, is forbidden or nearly so: its Kane energy 2|p|²/m is under 0.01 eV. The first transition at that point whose mean Kane energy is 1 eV or more lies 0.33 eV higher.", "Direct absorption that is under 1 per μm, but can still matter in a thick piece, begins at the least direct gap of 8.37 eV.", "The polarisations' onsets lie close together: their spread, from where one reaches 1 per μm to where all do, is 0.02 eV.", "Up to 15 eV, the mean ε₂, smoothed, has peaks of 3.9 at 9.8 eV, 2.7 at 11.7 eV and 1.2 at 13.8 eV."]}, "run_times": {"this_property": ["HSE06 single point with band energies (8 atoms, 50 k-points, bands at 2 k-points): 10 s on 16 vCPUs (AMD EPYC).", "r²SCAN single point with independent-particle optics, 2 runs (8 atoms, 5×5×5 k-mesh): 8 s (1 k-point for the optics, 25 empty bands) and 4.6 min (35 empty bands) on 4 vCPUs (AMD EPYC).", "Together these used 22 vCPU-minutes."]}}